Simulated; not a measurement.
{"formula": "Rh13Ir3", "space_group": "Amm2", "property": "Bader charges", "method": {"name": "r²SCAN, with Bader's analysis of the density", "program": "our DFT code", "known_error": "In our tests on over 100 crystals, our DFT code's and VASP's mean charges of an element differed by 0.01 e in the median, and by about 0.3 e at most, in perchlorates, where our DFT code's match a calculation with all the electrons."}, "notes": ["Sites are numbered by element in the order of the structure's list, and are given only where an element's atoms differ by 0.05 e or more.", "A Bader charge is not an oxidation state: in a salt it's usually smaller, and in an alloy it also counts how the atoms share the space.", "Our own script averages the atoms' charges, and gives any maximum of the density on a bond between two like atoms of a non-metal or metalloid to those atoms.", "Electrons between the atoms, as in an electride, count as an atom's unless the density has a maximum there.", "The values leave out spin–orbit coupling."], "values": {"mean_charges_e": {"Rh": 0.03, "Ir": -0.11}, "charges_of_unlike_sites_e": {"Rh1": 0.05, "Rh2": 0.0, "Rh3": 0.02, "Rh4": -0.01, "Rh5": 0.03, "Rh6": 0.04, "Rh7": 0.03}, "mean_basin_volumes_Å3": {"Rh": 13.6, "Ir": 14.9}}, "structure": {"cell": {"a": 5.413, "b": 8.733, "c": 9.378}, "sites": [["Rh", "2a", 0, 0, 0], ["Rh", "2a", 0, 0, 0.4969], ["Rh", "2b", 0.5, 0, 0.497], ["Rh", "4c", 0.2512, 0, 0.7487], ["Rh", "4d", 0, 0.2501, 0.1654], ["Rh", "4e", 0.5, 0.2483, 0.1646], ["Rh", "8f", 0.2498, 0.2492, 0.9149], ["Ir", "2b", 0.5, 0, 0.9995], ["Ir", "4c", 0.2501, 0, 0.2484]], "relaxed_in": "r²SCAN", "starting_structure": "a calculated one from the Alexandria database"}, "ground_state": {"method": "r²SCAN", "program": "our DFT code", "energy_above_hull_meV_per_atom": 54, "magnetic_order": "none"}, "run_times": {"this_property": ["Our DFT code, r²SCAN single point with Bader charges (16 atoms, 448 k-points): 30 s on 16 vCPUs (AMD EPYC)."]}}